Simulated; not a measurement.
{"material": "Pnma Cr₃C₂(001) on Cmcm ScGe₂(010)", "family": "joints between two conductors", "design": {"substrate": "ScGe2", "film": "Cr3C2", "fit": 1}, "method": "One abrupt interface between two stoichiometric slabs in vacuum, at 0 K, with the film strained to the substrate. Indices are on the axes of each space group's standard setting. Each crystal was relaxed beforehand in r²SCAN+rVV10 in VASP. The learned potential PET-MAD ranked its faces and endings, and with D3 chose the arrangement, and but for magnetic metals and some other magnets set the film's thinning and inner displacements and each slab's far face, which DFT holds as they are. r²SCAN+rVV10 in our DFT code (PAW, 480 eV, dipole correction) relaxed up to 6 Å on each side of the interface, and the same atoms of each slab alone, for up to three pairs of endings. The values are those of the pair with the highest work of separation less the cost of its two cuts, which is the potential's less what the bare slabs gain in DFT.", "check_against_measurements": {"summary": "The works were compared with published values for 30 pairs. The 6 pairs of solid elements, whose values rest on estimated surface energies, were 0.27 J/m² off (root mean square), but the 24 of a metal on a carbide, nitride or boride, mostly measured as liquid drops and then raised by 28% (the median by which the solid metals' calculated surface energies exceed their liquids' measured surface tensions), were 1.3 J/m² too high on average, and their differences hardly beat predicting none (1.15 against 1.26 J/m²). The work functions of 41 faces, nearly all of elements, were 0.31 eV off, and 0.11 eV too low on average. Works between other compounds, and the distance, are unchecked. About a fifth of the library was added after this comparison: most of its magnets, ordered alloys and semimetals, every crystal of over 24 atoms, and those with Pr, Nd or a noble gas.", "properties": {"work of separation": {"bar": "missed, with an error in a change of 1.18 J/m², against a bar of 0.45 and 1.44 for predicting no change", "least_change_taken_as_resolved": "1.45 J/m²"}, "contact potential": {"bar": "missed, with an error in a change of 0.41 eV, against a bar of 0.30 and 0.82 for predicting no change", "least_change_taken_as_resolved": "0.45 eV"}}}, "warnings": ["Cr₃C₂ is taken to have no magnetic order, and so has no spin here, whether or not r²SCAN would give it a moment.", "Nothing tests how far the two crystals would react in time, or whether this interface could be grown. Other faces, endings or oxygen contents can give very different values."], "substrate": {"formula": "ScGe2", "space_group": "Cmcm", "lattice_lengths_A": [3.868, 14.955, 3.777], "face": "(010)", "cells_in_the_ending": 1, "outer_planes_before_relaxing": "Ge₂, Sc at 2.2 Å, Ge at 2.9 Å", "on_the_relaxed_bare_face": "each element's outermost atom lies at a depth of 0.0 Å for Ge and 2.2 Å for Sc", "bare_work_function_eV": 5.13}, "film": {"formula": "Cr3C2", "space_group": "Pnma", "lattice_lengths_A": [5.432, 2.79, 11.383], "face": "(001)", "cells_in_the_ending": 1, "outer_planes_before_relaxing": "Cr, CrC at 0.4 Å, CrC at 1.8 Å, Cr at 2.2 Å", "on_the_relaxed_bare_face": "each element's outermost atom lies at a depth of 0.0 Å for Cr and 0.4 Å for C", "note": "The lattice lengths are the unstrained crystal's, and the bare levels the strained film's.", "bare_work_function_eV": 4.87}, "fit": "2 cells of Cr₃C₂(001) on 2 of ScGe₂(010), with [010] along [101], in 29.2 Å² and 64 atoms; the film is strained by +0.0% and −3.5% in the plane and +1.8% along its normal", "values": {"work_of_separation_J_per_m2": 4.23, "shortest_distance_across_A": 2.47, "contact_potential_eV": -0.26}, "standard_errors": {}, "definitions": {"work_of_separation_J_per_m2": "The energy to part the interface into two relaxed slabs, with the film still strained.", "shortest_distance_across_A": "The shortest distance between an atom of the substrate and one of the film.", "contact_potential_eV": "The film's work function less the substrate's, on the bare faces that join."}, "search": ["the learned potential PET-MAD, with D3's dispersion, relaxed 32 placings of 4 pairs of endings, and has a work of separation of 3.93 J/m² for this one", "ScGe₂ ends, before relaxing and in one cell of its face, in Ge₂, Sc at 2.2 Å, Ge at 2.9 Å", "Cr₃C₂ ends, before relaxing and in one cell of its face, in Cr, CrC at 0.4 Å, CrC at 1.8 Å, Cr at 2.2 Å"], "other_endings": ["in the same DFT with ScGe₂ ending in Sc, Ge at 0.7 Å, Ge at 2.4 Å, which ranks 1.21 J/m² behind: contact potential +2.03 eV and work of separation 2.98 J/m², with a bare work function of 2.84 eV for ScGe₂ and C–Sc nearest across (its joined cell's furthest atom, of Ge, moved 0.51 Å)", "in the same DFT with ScGe₂ ending in Sc, Ge at 0.7 Å, Ge at 2.4 Å and Cr₃C₂ ending in CrC, CrC at 0.9 Å, Cr at 2.3 Å, CrC at 2.7 Å, which ranks 1.78 J/m² behind: contact potential +1.54 eV and work of separation 2.42 J/m², with a bare work function of 2.84 eV for ScGe₂, a bare work function of 4.38 eV for Cr₃C₂ and C–Sc nearest across (its joined cell's furthest atom, of Ge, moved 1.06 Å)"], "bonding": "shortest distance across 2.47 Å (Cr–Ge, the film's atom first); contacts within 1.17 times their covalent radii and 0.7 Å of both atoms' shortest: Cr–Ge 41.1 per nm² at 2.47–2.74 Å", "structure": {"cell_A": [[3.777, 3.868, 0.0], [-3.777, 3.868, 0.0], [0.0, 0.0, 38.4]], "symbols": "Sc Ge Ge Sc Ge Ge Sc Ge Ge Sc Ge Ge Sc Ge Ge Sc Ge Ge Sc Ge Ge Sc Ge Ge C Cr Cr C Cr Cr C C Cr Cr C Cr Cr C Cr Cr C C Cr Cr C Cr Cr C Cr Cr C C Cr Cr C Cr Cr C Cr Cr C C Cr Cr", "substrate_atoms": 24, "positions_from_the_learned_potential_A": [[-0.95, 3.87, 7.04], [0.94, 1.93, 7.26], [-0.95, 5.8, 9.09], [0.94, 3.86, 9.83], [0.94, 1.93, 11.98], [2.83, 3.87, 12.02], [-0.94, 5.8, 14.2], [-2.83, 3.87, 14.9], [2.84, 3.87, 16.55], [0.95, 1.92, 17.36], [0.94, 3.93, 19.41], [-0.88, 5.85, 19.54], [2.83, 3.87, 7.04], [0.94, 5.8, 7.26], [-0.95, 1.93, 9.09], [-2.84, 3.86, 9.83], [0.94, 5.8, 11.98], [-0.94, 3.87, 12.02], [-0.94, 1.93, 14.2], [0.94, 3.87, 14.9], [-0.95, 3.87, 16.55], [0.94, 5.8, 17.26], [-2.86, 3.82, 19.54], [-1.02, 1.93, 19.42], [-0.91, 3.84, 31.36], [-0.92, 5.77, 31.2], [0.91, 3.92, 30.8], [1.0, 1.88, 30.59], [-1.16, 4.09, 29.26], [2.14, 2.64, 29.01], [0.76, 4.08, 28.8], [-2.2, 5.16, 27.62], [0.18, 2.74, 27.42], [-0.31, 5.18, 27.03], [1.23, 3.59, 25.9], [1.36, 1.53, 25.58], [-0.49, 3.42, 25.02], [-0.62, 5.5, 24.81], [1.58, 3.23, 23.53], [-1.68, 4.65, 23.25], [-0.3, 3.21, 22.92], [-1.17, 6.07, 22.03], [0.21, 4.6, 21.66], [0.86, 2.05, 21.17], [0.98, 5.77, 31.36], [-2.81, 3.84, 31.2], [-0.97, 1.99, 30.8], [2.89, 3.82, 30.59], [0.73, 6.03, 29.26], [0.25, 0.71, 29.01], [-1.13, 2.14, 28.8], [-0.31, 7.09, 27.62], [2.07, 4.68, 27.42], [-2.19, 3.24, 27.03], [-0.65, 1.66, 25.9], [3.24, 3.47, 25.58], [1.4, 5.35, 25.01], [-2.51, 3.57, 24.81], [-0.29, 1.31, 23.53], [0.22, 6.59, 23.25], [1.6, 5.14, 22.9], [-3.05, 4.13, 22.02], [-1.66, 2.69, 21.66], [2.69, 4.03, 21.3]], "relaxed_positions_A": [[-0.95, 3.87, 7.04], [0.94, 1.93, 7.26], [-0.95, 5.8, 9.09], [0.94, 3.86, 9.83], [0.94, 1.93, 11.98], [2.83, 3.87, 12.02], [-0.94, 5.8, 14.2], [-2.83, 3.87, 14.9], [2.84, 3.87, 16.55], [0.94, 1.94, 17.4], [0.96, 3.91, 19.49], [-0.86, 5.82, 19.58], [2.83, 3.87, 7.04], [0.94, 5.8, 7.26], [-0.95, 1.93, 9.09], [-2.84, 3.86, 9.83], [0.94, 5.8, 11.98], [-0.94, 3.87, 12.02], [-0.94, 1.93, 14.2], [0.94, 3.87, 14.9], [-0.95, 3.87, 16.56], [0.94, 5.8, 17.28], [-2.83, 3.81, 19.57], [-1.0, 1.91, 19.5], [-0.89, 3.82, 31.46], [-0.9, 5.75, 31.3], [0.94, 3.91, 30.9], [1.02, 1.87, 30.69], [-1.14, 4.08, 29.36], [2.16, 2.63, 29.11], [0.78, 4.06, 28.91], [-2.18, 5.14, 27.72], [0.2, 2.73, 27.52], [-0.29, 5.16, 27.13], [1.27, 3.56, 25.99], [1.4, 1.49, 25.7], [-0.47, 3.4, 25.12], [-0.6, 5.48, 24.89], [1.58, 3.25, 23.62], [-1.67, 4.65, 23.35], [-0.3, 3.22, 23.02], [-1.18, 6.08, 22.13], [0.21, 4.61, 21.74], [0.88, 2.02, 21.28], [1.0, 5.76, 31.46], [-2.79, 3.82, 31.3], [-0.95, 1.97, 30.9], [2.91, 3.8, 30.69], [0.75, 6.01, 29.36], [0.27, 0.7, 29.11], [-1.11, 2.13, 28.91], [-0.29, 7.08, 27.72], [2.09, 4.66, 27.52], [-2.17, 3.23, 27.13], [-0.62, 1.63, 25.99], [3.29, 3.42, 25.69], [1.42, 5.33, 25.12], [-2.49, 3.54, 24.89], [-0.31, 1.32, 23.62], [0.22, 6.57, 23.35], [1.6, 5.14, 22.99], [-3.07, 4.14, 22.13], [-1.66, 2.7, 21.74], [2.71, 4.02, 21.36]], "largest_force_eV_per_A": 0.084}, "run_times": ["structure search with the learned potential PET-MAD and D3 (64 atoms): 152 s on 16 vCPUs (AMD EPYC).", "r²SCAN+rVV10 relaxation of a slab in our DFT code, 7 runs (24 to 64 atoms): 63 to 469 s each on 16 vCPUs (Intel Xeon).", "r²SCAN+rVV10 single point of a slab in our DFT code, 7 runs (24 to 64 atoms): 31 to 192 s each on 16 vCPUs (Intel Xeon)."]}